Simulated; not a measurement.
{"formula": "MgPd2Sb", "space_group": "Fm-3m", "property": "electron–phonon coupling and superconductivity", "method": {"name": "Harmonic phonons and their coupling to the electrons by linear response in r²SCAN, without spin–orbit coupling, and then the isotropic Eliashberg equations, with an assumed μ* of 0.13, the conventional value (arXiv:cond-mat/9604124), which we take at the phonons' root mean square energy", "program": "dft", "known_error": "In our tests on 39 superconductors it gave 0.3 to 5.5 times the measured transition temperature, and typically 1.3 times, on 20 its λ was typically 1.5 times the value inferred from experiment, and a few metals that hardly superconduct, or don't, got transitions of up to 12 K."}, "notes": ["The mesh of phonons stands for a supercell 14 Å wide. The electrons' smearing of 0.4 eV, with which the phonons were calculated, can hide a weak charge-density wave. For the sums over the Fermi surface, the phonons and their coupling were interpolated onto a much denser mesh.", "Our own script gets the gap at 0 K, which is Δ and not 2Δ, from the isotropic transition by Mitrović's fit, the coherence length from that gap, and the penetration depth from λ and the plasma energy, as means over directions for a crystal without defects."], "values": {"electron_phonon_coupling_lambda": 0.8, "lambda_by_the_element_that_moves": {"Mg": 0.04, "Pd": 0.6, "Sb": 0.16}, "three_lowest_branches_share_of_lambda_percent": 69, "most_strongly_coupled_share_of_the_zone_that_gives_half_of_lambda_percent": 36, "superconducting_temperature_K": 2.6, "superconducting_temperature_at_other_mu_star_K": {"0.10": 3.4, "0.16": 2.0}, "superconducting_temperature_anisotropic_K": 2.9, "superconducting_temperature_by_mcmillans_formula_K": 2.8, "superconducting_temperature_by_allen_and_dynes_formula_K": 3.0, "superconducting_gap_meV": 0.41, "gap_spread_percent": 73, "london_penetration_depth_nm": 45, "coherence_length_nm": 240, "sommerfeld_coefficient_with_phonon_enhancement_mJ_per_K2_per_mol_of_formula_units": 5.1, "states_of_both_spins_at_fermi_level_per_eV_per_atom": 0.3, "plasma_energy_eV": 5.8, "root_mean_square_fermi_speed_1e6_m_per_s": 0.86, "coupling_weighted_logarithmic_mean_phonon_energy_meV": 6.4, "coupling_weighted_root_mean_square_phonon_energy_meV": 9.2, "lambda_times_mean_square_phonon_energy_meV2": 68, "phonon_energy_below_which_half_of_lambda_lies_meV": 5.9, "highest_phonon_energy_meV": 30}, "measured": ["Measured: electron–phonon coupling constant 0.53 (polycrystal, by McMillan's formula, inverted McMillan formula).", "Measured: electron–phonon coupling constant 0.56 (full Heusler (MnCu2Al type), ceramic, by McMillan's formula, heat capacity with inverted McMillan formula)."], "structure": {"cell": {"a": 6.49}, "sites": [["Mg", "4a", 0, 0, 0], ["Pd", "8c", 0.25, 0.25, 0.25], ["Sb", "4b", 0.5, 0.5, 0.5]], "relaxed_in": "r²SCAN", "starting_structure": "a calculated one from the Materials Cloud three-dimensional crystals database, as copied in the data set Massive Atomic Diversity"}, "ground_state": {"method": "r²SCAN", "program": "dft", "energy_above_hull_meV_per_atom": 31, "magnetic_order": "none"}, "notes_on_the_results": {"notes": ["The anisotropic transition temperature is from equations that let the gap vary over the Fermi surface, and follow the density of states away from the Fermi level. At a quarter of that temperature, the middle 90% of the states at the Fermi level have gaps of 0.25 to 0.56 meV, a spread of 73% of their mean.", "With an eighth of the points on the mesh for the Fermi surface, λ comes out within 1%, and the transition within 0.1 K. The full mesh's density of states is within 3% of the converged one. The phonons' own mesh wasn't refined. The phonons were calculated directly at none of the wavevectors that would double the primitive cell, so an instability there could be missed."]}, "run_times": {"this_property": ["r²SCAN single point (4 atoms, 5×5×5 k-mesh): 5 s on 4 vCPUs (AMD EPYC).", "r²SCAN relaxation, 2 runs (4 atoms, 4 steps): 8 s (8×8×8 k-mesh) and 14 s (15×15×15 k-mesh) on 4 vCPUs (AMD EPYC).", "r²SCAN DFPT electron–phonon coupling with its ground state, Boltzmann resistivity and Eliashberg equations (4 atoms, 9×9×9 k-mesh, 3×3×3 q-mesh, 22×22×22 fine k- and q-mesh): 6.4 min on 16 vCPUs (AMD EPYC).", "Together these used 1.7 vCPU-hours."]}}